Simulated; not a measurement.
{"film": "amorphous In–Ga oxide (In:Ga = 1:2)", "defect": "an oxygen vacancy", "method": "Plane-wave PAW DFT in VASP 6.6.1, with the potentials In_d, Ga_d_GW, Zn, O and H, at 450 eV, in a periodic amorphous cell of about 72 metal atoms, made self-consistent at the one k-point (¼, ¼, ¼). Each run begins with a rough one in PBEsol, which in a charged cell gives a BRMIX warning, as it starts from neutral atoms. Every run is a single point at a structure that r²SCAN relaxed in our DFT code, in a cell that a learned potential had quenched. A defect's structure is a minimum from a search about one site. It needn't be the lowest there, nor its charge the stable one. The cell has one defect for about 100 O, and a uniform background cancels any charge. Its O are matched to the perfect film's by the least movement, which also names any vacant site, and a distance from the defect is from the nearest of that site and its H. The O K edge is the absorption of X-rays by one O's 1s electron, in the dipole approximation, as the mean of three polarisations. The cell is made self-consistent, without spin, with a whole 1s electron or half of one taken from that O and from the cell, in the meta-GGA r²SCAN or LAK. With that density held, the empty levels are found at four special k-points. A line's energy is its level, plus the cost in total energy of the whole hole in the same functional, plus one constant for each method, which puts crystalline ZnO's highest peak at 537.6 eV, the median of seven published spectra, which span 1.1 eV. Lines are Gaussians, 1 eV wide at half height, and there are no vibrations or excitations of a second electron. Everything is for 528 to 548 eV. The edge is where the cross-section first reaches 0.25 Mb, the mean energy is weighted by it, and a peak is a maximum that stands out by 3% of the highest. An initial-state shift is the depth of r²SCAN's 1s level with no hole, less the mean in the perfect cell. For that, the levels of the half of the atoms that lie furthest from the defect are aligned with the perfect cell's. The O is the hydroxyl's, or at a vacancy the one within 4 Å whose level the vacancy changes most, up or down. It's compared with the O at the same site of the perfect film. A film's spectrum would be the mean over all its O. In, Ga and Zn count as bonded to O within 2.65, 2.35 and 2.5 Å, and to H within 2.45, 2.2 and 2.25, and H to O within 1.3.", "film's_making": "The film is modelled by 8 cubic, periodic and stoichiometric cells of 180 atoms, with no surface and no hydrogen of their own. A learned potential cooled each from a melt, at 10 K/ps from 1,900 to 700 K, at no pressure. r²SCAN relaxed the cells to zero pressure, though a cube keeps a shear stress of about 1 GPa, and aged them: it put a vacancy (neutral, and +2) or a proton at each O, or a hydride beside each metal atom, relaxed, undid that and relaxed again, and kept any form that was over 0.04 eV lower with no O–O or metal–metal bond. A wider search can still find lower ones. A sputtered or ALD film isn't made so, and its structure may differ.", "known_errors": "At three sites in r²SCAN with a whole hole, a 3×3×3 mesh in place of the four k-points changed the cross-section by 1% on average, and moved the edge and peaks by at most 0.1 eV, though a faint peak can come or go. No larger cell was tried, and no second code has repeated a spectrum.", "lab_check": "Six measured peaks of crystalline β-Ga₂O₃, In₂O₃ and Mg(OH)₂ were compared with our nearest ones. On the scale that we had fixed beforehand, from the highest peaks of ZnO and MgO, r²SCAN's with a whole hole were 1.0 eV off on average, or 30% of the peaks' spacing, which misses our bar of 15%. That matched different peaks of MgO, so after seeing the spectra we set the scale here on ZnO alone. On it the miss is 0.5 eV (15%) with a whole hole in either functional, which is no fresh test. Half a hole does as well on the oxides, but gives no separate first peak in the hydroxide. The heights weren't checked, and we found no measured spectrum of a film like these or of a defect.", "series": "O K edges: oxygen vacancies in amorphous In–Ga oxide (In:Ga = 1:2)", "cell": {"name": "cell 5, site 92", "atoms_with_no_defect": "In24 Ga48 O108", "side_Å": 13.04, "film's_density_g/cm³": 5.82}, "charge": "0", "metals_about_the_vacant_site_in_the_perfect_film": "In2Ga", "atoms_within_4_Å_of_the_defect_or_described_below,_by_their_numbers_in_this_cell,_xyz_in_Å": "the vacant site: 0.00 0.00 0.00; Ga 24: 1.16 0.12 -0.75; O 135: 0.62 1.85 -0.46; In 21: 0.83 -1.51 1.19; O 105: 0.41 -0.94 -2.20; In 15: -1.29 2.13 0.27; O 86: -2.80 0.69 0.38; Ga 33: -0.50 -2.41 -1.56; O 168: 2.97 0.62 -0.60; O 151: 1.44 -0.15 2.75; O 120: -0.54 2.12 2.25; O 148: -1.04 -2.18 2.03; O 99: -2.21 -2.11 -0.85; O 114: 0.40 -3.15 -0.18; Ga 26: 1.12 1.58 2.72; O 130: -1.94 2.15 -1.75; O 91: 0.37 1.46 -3.30; Ga 51: -2.40 -2.70 0.88; Ga 59: -3.33 0.97 -1.42; O 85: 2.61 2.26 1.72; In 5: 2.00 3.35 -0.03; Ga 30: -0.05 -0.23 -3.91", "O": "atom 105", "is": "the most changed O within 4 Å", "neighbours_(and_how_many_O_each_metal_has)": "Ga at 1.84 Å (4 O), Ga at 1.91 Å (4 O), Ga at 1.94 Å (3 O)", "from_the_defect_Å": 2.43, "in_the_perfect_film": "Ga at 1.82 Å (4 O), Ga at 1.93 Å (5 O), Ga at 2.01 Å (5 O)", "moved_from_there_Å": 0.27, "initial-state_shift_in_r²SCAN_eV": 0.32, "of_which_the_change_from_the_perfect_film_eV": 0.6, "absorption_in_the_perfect_film": {"cross-section_in_Mb_at_every_0.5_eV_from_528_eV": {"r²SCAN, whole hole": "0.00 0.00 0.00 0.00 0.00 0.00 0.01 0.04 0.11 0.25 0.48 0.83 1.17 1.25 1.02 0.73 0.62 0.62 0.65 0.64 0.63 0.69 0.73 0.72 0.71 0.72 0.72 0.69 0.62 0.49 0.40 0.37 0.33 0.32 0.33 0.34 0.36 0.36 0.34 0.35 0.40", "r²SCAN, half a hole": "0.00 0.00 0.00 0.00 0.00 0.01 0.03 0.06 0.10 0.19 0.34 0.61 0.97 1.27 1.21 0.94 0.79 0.76 0.72 0.63 0.64 0.76 0.84 0.85 0.87 0.90 0.93 0.94 0.82 0.65 0.56 0.48 0.42 0.39 0.40 0.42 0.41 0.39 0.39 0.43 0.50", "LAK, whole hole": "0.00 0.00 0.00 0.00 0.00 0.00 0.02 0.05 0.12 0.27 0.51 0.84 1.15 1.21 0.99 0.72 0.62 0.61 0.61 0.60 0.59 0.63 0.68 0.69 0.68 0.68 0.67 0.65 0.61 0.50 0.40 0.36 0.33 0.32 0.33 0.34 0.36 0.35 0.33 0.35 0.41"}, "peaks_in_eV_(and_Mb)": {"r²SCAN, whole hole": "534.3 (1.26), 539.0 (0.73)", "r²SCAN, half a hole": "534.7 (1.29), 541.3 (0.95)", "LAK, whole hole": "534.3 (1.22), 539.4 (0.69)"}, "edge_eV": {"r²SCAN, whole hole": 532.51, "r²SCAN, half a hole": 532.74, "LAK, whole hole": 532.45}, "mean_energy_eV": {"r²SCAN, whole hole": 538.87, "r²SCAN, half a hole": 539.27, "LAK, whole hole": 538.85}}, "absorption_with_the_defect": {"cross-section_in_Mb_at_every_0.5_eV_from_528_eV": {"r²SCAN, whole hole": "0.00 0.00 0.00 0.00 0.00 0.00 0.01 0.02 0.06 0.14 0.32 0.64 0.99 1.20 1.19 1.09 0.98 0.87 0.94 1.09 0.91 0.63 0.51 0.47 0.46 0.48 0.50 0.48 0.43 0.36 0.35 0.34 0.29 0.28 0.33 0.35 0.37 0.38 0.36 0.38 0.40", "r²SCAN, half a hole": "0.00 0.00 0.00 0.00 0.00 0.01 0.03 0.05 0.07 0.14 0.27 0.50 0.80 1.04 1.08 1.06 1.07 1.10 1.26 1.28 1.09 0.90 0.72 0.66 0.66 0.68 0.67 0.63 0.52 0.47 0.46 0.40 0.35 0.37 0.39 0.40 0.42 0.40 0.42 0.43 0.45", "LAK, whole hole": "0.00 0.00 0.00 0.00 0.00 0.00 0.01 0.03 0.07 0.16 0.35 0.66 0.98 1.19 1.19 1.08 0.95 0.84 0.90 1.02 0.83 0.58 0.49 0.45 0.44 0.46 0.48 0.46 0.42 0.35 0.33 0.33 0.29 0.28 0.32 0.35 0.37 0.37 0.35 0.37 0.39"}, "peaks_in_eV_(and_Mb)": {"r²SCAN, whole hole": "534.7 (1.22), 537.5 (1.09)", "r²SCAN, half a hole": "537.3 (1.31)", "LAK, whole hole": "534.7 (1.21), 537.5 (1.02), 541.0 (0.48)"}, "edge_eV": {"r²SCAN, whole hole": 532.85, "r²SCAN, half a hole": 532.93, "LAK, whole hole": 532.77}, "mean_energy_eV": {"r²SCAN, whole hole": 538.69, "r²SCAN, half a hole": 539.02, "LAK, whole hole": 538.63}}, "change_from_the_perfect_film_eV": {"edge": {"r²SCAN, whole hole": 0.35, "r²SCAN, half a hole": 0.19, "LAK, whole hole": 0.33}, "mean energy": {"r²SCAN, whole hole": -0.18, "r²SCAN, half a hole": -0.25, "LAK, whole hole": -0.21}}, "run_times": ["r²SCAN ground state, with core levels and field gradients, in VASP, 2 runs (179 to 180 atoms): 662 to 696 s each on 16 vCPUs (AMD EPYC, Intel Xeon).", "r²SCAN single point with a core hole, and its absorption at that density, in VASP, 2 runs (179 to 180 atoms): 1,867 to 3,528 s each on 16 vCPUs (AMD EPYC, Intel Xeon).", "r²SCAN single point with half a core hole, and its absorption at that density, in VASP, 2 runs (179 to 180 atoms): 1,689 to 2,305 s each on 16 vCPUs (Intel Xeon).", "LAK single point with a core hole, and its absorption at that density, in VASP, 2 runs (179 to 180 atoms): 2,958 to 3,445 s each on 16 vCPUs (AMD EPYC).", "LAK ground state, with core levels and field gradients, in VASP, 2 runs (179 to 180 atoms): 889 to 1,024 s each on 16 vCPUs (AMD EPYC)."]}